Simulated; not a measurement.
{"formula": "YAuS2", "space_group": "C2/c", "property": "spin–orbit splittings at the band edges", "method": {"name": "r²SCAN with spin–orbit coupling", "program": "dft", "known_error": "In our tests on 11 semiconductors with no atom heavier than tellurium, r²SCAN's split-off energies were typically 5% under the measured ones (in Carrier and Wei, arXiv:cond-mat/0403409), while its gaps are usually too narrow, and its spin splittings have had only one test against measurement (Sakano et al., arXiv:1205.3005)."}, "notes": ["The bands, and so the gap, were made self-consistent with spin–orbit coupling, with no atom moved.", "The crystal has an inversion, which with time reversal keeps every level twofold, so no band's spins are split.", "Coordinates of k are in the reciprocal axes of the conventional cell.", "The remaining notes are on the crystal's structure and ground state.", "The gap in r²SCAN+rVV10 is typically 20 to 30% too narrow, by our tests.", "With spin–orbit coupling a gap in r²SCAN+rVV10 is usually too narrow, so it needn't be nearer the real one than the gap without."], "caution": "The crystal's structure or ground state is in some doubt; see the notes after the results.", "values": {"r²SCAN_gap_without_the_coupling_eV": 1.67, "r²SCAN_gap_with_the_coupling_eV": 1.56, "valence_top_at": "zone-boundary point k = (1, 0, 0)", "conduction_bottom_at": "zone-boundary point k = (0.5, 0.5, −0.5)", "valence_spin_splitting_meV": 0, "valence_spin_splitting_coefficient_α_eV_Å": 0, "conduction_spin_splitting_meV": 0, "conduction_spin_splitting_coefficient_α_eV_Å": 0}, "structure": {"cell": {"a": 13.744, "b": 4.064, "c": 7.145, "beta": 101.89}, "sites": [["Y", "4c", 0.25, 0.25, 0], ["Au", "4a", 0, 0, 0], ["S", "8f", 0.1473, 0.2532, 0.6308]], "relaxed_in": "r²SCAN+rVV10", "starting_structure": "a calculated one from the Alexandria database"}, "ground_state": {"method": "r²SCAN+rVV10", "program": "dft", "energy_above_hull_meV_per_atom": 65, "magnetic_order": "none"}, "notes_on_the_results": {"notes": ["Without the coupling, the valence edge at the zone-boundary point k = (1, 0, 0) has three levels within 338 meV. With it, the second pair of levels there lies 123 meV lower than the first, and the third 393 meV lower. The closest fit to one threefold level has a split-off energy of 174 meV. That doesn't count as a value, since levels so far apart may be unrelated, and fit by chance.", "Without the coupling, the conduction edge isn't a threefold level that lies clear of the other bands, so it gets no split-off energy.", "The remaining notes are on the crystal's structure and ground state.", "Another structure of this formula, one built by analogy with a form of YCuS₂, in space group Pnma, lies 24 meV per atom below the crystal."]}, "run_times": {"this_property": ["r²SCAN single point, 2 runs (8 atoms): 8 s (60 k-points) and 24 s (225 k-points) on 4 vCPUs (Intel Xeon).", "r²SCAN single point with band energies, 2 runs (8 atoms, 60 k-points): 17 s (bands at 39 k-points) and 25 s (bands at 110 k-points) on 4 vCPUs (Intel Xeon).", "r²SCAN+SOC single point with band energies (8 atoms, 60 k-points, with a search for the band edges over many further k-points): 10 s on 16 vCPUs (Intel Xeon).", "Together these used 7.6 vCPU-minutes."]}}